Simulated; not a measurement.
{"formula": "MgCdTe2", "space_group": "P3m1", "property": "point defect", "of": {"defect": "Cd vacancy"}, "method": {"name": "r²SCAN+rVV10 supercell at one k-point, searched from several starting structures in PBEsol, corrected for its size, and set against HSE06's band edges", "program": "VASP 6.6.1, with our DFT code for the band edges and the permittivity, and pydefect 0.10.1 for the correction", "known_error": "This sort of defect wasn't checked systematically, but donors' levels deeper than 0.1 eV were 0.4 eV from measured ones on average, and anion vacancies' 0.6 eV; formation energies were 0.5 eV off for Schottky and Frenkel pairs, nearly all in halides, and a like calculation of neutral oxygen vacancies was 0.8 eV off."}, "notes": ["Charges from +4 to −2 were calculated, in a supercell of 48 atoms whose images lie 11.8 Å apart. There, at one mean-value k-point, away from Γ, VASP relaxed 37 defect structures with PBEsol, and then, with r²SCAN+rVV10, the best at each charge that the defect held. A relaxation stops, often at its first step in the second functional, once it is predicted to gain under 4 meV more in the first or 8 meV in the second, and that gain is counted. One that runs out of steps may have up to 50 meV left. The size correction (after Kumagai and Oba) uses a static permittivity of 8.5 to 8.7 by axis.", "The remaining notes are on the crystal's structure and ground state.", "The gap in r²SCAN+rVV10 is typically 20 to 30% too narrow, by our tests.", "With spin–orbit coupling a gap in r²SCAN+rVV10 is usually too narrow, so it needn't be nearer the real one than the gap without."], "caution": "Some of these results are doubtful; see the notes after them.", "structure": {"cell": {"a": 4.584, "c": 7.483}, "sites": [["Mg", "1a", 0, 0, 0], ["Cd", "1b", "1/3", "2/3", 0.4951], ["Te", "1a", 0, 0, 0.6266], ["Te", "1b", "1/3", "2/3", 0.1175]], "relaxed_in": "r²SCAN+rVV10", "starting_structure": "a calculated one from the Alexandria database"}, "values": {"stable_charges": null, "transition_levels": null, "formation_energy_with_fermi_level_at_valence_band_top_eV": null, "formation_energy_with_fermi_level_in_mid_gap_eV": null}, "ground_state": {"method": "r²SCAN+rVV10", "program": "our DFT code", "energy_above_hull_meV_per_atom": 4, "magnetic_order": "none"}, "notes_on_the_results": {"notes": ["The band edges are HSE06's, by our DFT code, 2.2 eV apart. Aligned by the mean electrostatic potential, HSE06's valence-band top lies 0.24 eV below r²SCAN+rVV10's, and its conduction-band bottom 0.14 eV above r²SCAN+rVV10's, whose gap is 1.84 eV with the supercell's settings. These values leave out spin–orbit coupling, which narrows the ground state's gap by 0.25 eV. Unless it is said below, a deep level stays put while those edges move, so its depth changes by that edge's shift.", "The defect's levels aren't settled, since at a charge of +2 the whole cell rearranged. Started from the same rearrangement, the perfect supercell gains nothing that matters in PBEsol, so the rearrangement is the defect's own, and reaches too far for this cell.", "The study goes on without counting those runs of the defect, so none of the numbers below is settled. As the Fermi level rises through the gap, the defect's charge goes from 0 to −1, then −2. (0/−1) isn't settled: it comes out 0.31 eV above the valence-band top and 1.91 eV below the conduction-band bottom, but would move towards the trapped hole's level by as much as that one is too deep. The crossing (0/−2) doesn't depend on that, and lies 0.70 eV above the valence-band top. (−1/−2) lies 1.09 eV above the valence-band top and 1.13 eV below the conduction-band bottom: its hole traps itself on a single Te (one with 3 Mg neighbours). That comes from the closed shell's own orbital, counted from the band edge, which avoids the self-interaction that spreads such a carrier. This level moves with that edge, so HSE06's shift is no part of its depth.", "At a charge of −2, its 4 nearest Te (at first 2.82 Å away) move about 0.25 Å inwards. At a charge of 0, its 4 nearest Te (at first 2.82 Å away) move by 0.2 to 0.7 Å inwards, and two Te have formed a bond of 2.83 Å. At a charge of −1 the defect has the trapped hole. 70% of its orbital is on one Te. The Te's 3 bonds to Mg, of 2.73 Å, lengthen by 0.11 Å. The Te moves 0.41 Å relative to those neighbours.", "Formation energy, not settled: 1.36 eV with the Fermi level in mid-gap (2.18 eV at the valence-band top and −0.86 eV at the conduction-band bottom), under the conditions of growth that favour the defect most, with a chemical potential, counted from the element at 0 K, of −0.95 eV for Cd, in equilibrium with solid CdTe from the Materials Project, solid MgTe from the Materials Project and solid MgTe₂ from the Materials Project. Under the conditions that favour it least, it costs 0.95 eV more. Where the energy is below zero, the defect would form until it had moved the Fermi level. These energies put the crystal 4 meV per atom above its competing phases of other formulas, which is within the functional's error, so it is taken as level with them, which narrows the chemical potentials' range or fixes them.", "At a charge of −1 the defect can capture an electron from the conduction-band bottom, which frees 1.13 eV. Its luminescence isn't settled, since its levels aren't, so these numbers are only for information. The atoms then move, by 5.8 amu^½ Å in mass-weighted distance, and give 0.37 eV to phonons, so the emission peaks at 0.76 eV. Of that relaxation, 0.07 eV is the correction for the cell's size, mostly for the ions' polarisation beyond it. The motion and its forces are only those within the cell. By the forces that set off that motion, the phonons' mean energy is 23 meV, and so the Huang–Rhys factor is 16. That makes the band 0.22 eV wide at half its height in the cold, and 0.34 eV at 300 K. The two states' parabolas cross 0.39 eV up, which is the classical barrier to capture without light. Any error in HSE06's gap passes into these energies.", "At a charge of +4, +3, +2 and 0 at least one starting structure didn't settle, or rearranged the whole cell, and is left out. At a charge of 0 or above, the vacancy's holes can bond the anions around it in many ways. So further starting structures brought those anions together, or moved one towards the empty site. The most promising new structures, if any, were also relaxed in r²SCAN+rVV10, and count where it finds them clearly lower. A still lower one isn't ruled out. At a charge of +2, r²SCAN+rVV10's own state would be stable. It is left out, since this method can't put a further hole's energy on the same footing as the trapped first one's, so the defect may well turn positive.", "These further numbers aren't settled. A state at a charge of +2 isn't counted, since the whole cell rearranged. If it is counted, then by r²SCAN+rVV10's own states, at +4, +3, +2, +1, 0, −1 and −2, without the trapped one, (+2/0) lies 0.31 eV above the valence-band top.", "Another form of this crystal is 1 meV per atom lower, so this one may be unstable to a distortion that this supercell can't hold."]}, "run_times": {"this_property": ["Our DFT code, r²SCAN single point, 2 runs (4 atoms): 5 s (75 k-points) and 7 s (320 k-points) on 4 vCPUs (AMD EPYC).", "Our DFT code, r²SCAN single point with band energies, 3 runs (4 atoms): from 5 s (75 k-points, bands at 7 k-points) to 9 s (75 k-points, bands at 68 k-points) on 4 vCPUs (AMD EPYC), summing to 22 s.", "Our DFT code, HSE06 single point with band energies (4 atoms, 75 k-points, bands at 1 k-point): 17 s on 16 vCPUs (AMD EPYC).", "Our DFT code, r²SCAN DFPT Γ-point phonons, permittivity and Born charges with their ground state (4 atoms, 144 k-points, further k-points of its own for the field's response): 69 s on 4 vCPUs (AMD EPYC).", "pydefect, finite-size charge corrections, 46 runs: 2 to 5 s each on 4 vCPUs (AMD EPYC), summing to 1.9 min.", "Its runs, timed or not, include those on the perfect crystal, and any on an element, but not those behind its hull of competing phases."]}}